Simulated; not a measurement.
{"formula": "Cr3C2", "space_group": "Pnma", "property": "relaxed structure and formation energy", "method": {"name": "r²SCAN", "program": "dft", "known_error": "On magnetic metals in our tests, it missed measured formation enthalpies by 0.08 eV per atom and volumes by 2% on average. Its competing phases and elements may have used any of our builds. Put on one zero, their energies agreed within 0.13 meV per atom in nine of ten, but about one magnetic run in fifty ended in another state."}, "notes": ["A learned potential took the relaxation's first steps, and DFT finished it. No distortion of lower symmetry was looked for, except any that an order of spins or orbitals brings, so the crystal may be unstable against one.", "The hull is built from a list of measured and predicted phases of these elements, in the same method. Most of those were relaxed by a learned potential and then loosely by DFT, which in a few left the potential's cell as it was.", "In our tests the cohesive energies of 22 transition metals missed by 0.4 eV per atom on average, and a compound carries its elements' errors in proportion.", "The states at the Fermi level are averaged over about 0.1 eV.", "A label such as Cr1 counts that element's sites, in the structure's order.", "A crystal with this formula and space group has been made, but this one began from another, predicted structure, and needn't have the same arrangement of atoms.", "r²SCAN puts the magnetic metals Cr, Fe and Co too low in energy beside many of their compounds, so one that has been made can seem unstable, most of all where that element is among its competing phases. In our tests, the formation energies of CoSb, Co₂P, Zr₂Co, HfCo₂, FeGe, FeSi and Cr₃Si lay about 0.1 to 0.2 eV per atom above measured ones, but those of Pt's alloys with Cr or Fe (CrPt₃, FePt, FePt₃ and Fe₃Pt) lay about as far below.", "r²SCAN can give a metal moments that are too large, or that the real one lacks, and can choose the wrong order."], "structure": {"cell": {"a": 8.005, "b": 2.786, "c": 7.992}, "sites": [["Cr", "4c", 0.0608, 0.25, 0.135], ["Cr", "4c", 0.2081, 0.25, 0.8174], ["Cr", "4c", 0.3846, 0.25, 0.0697], ["C", "4c", 0.3104, 0.25, 0.4984], ["C", "4c", 0.4673, 0.25, 0.8257]], "relaxed_in": "r²SCAN", "before_relaxation": {"source": "a calculated one from the Alexandria database", "space_group": "Pnma", "cell": {"a": 7.951, "b": 2.785, "c": 7.934}, "sites": [["Cr", "4c", 0.0626, 0.25, 0.1318], ["Cr", "4c", 0.2065, 0.25, 0.8128], ["Cr", "4c", 0.3848, 0.25, 0.0688], ["C", "4c", 0.3038, 0.25, 0.4973], ["C", "4c", 0.4633, 0.25, 0.8243]]}}, "values": {"formation_energy_eV_per_atom": 0.012, "energy_above_hull_meV_per_atom": 16, "cohesive_energy_eV_per_atom": 5.13, "band_gap_eV": 0.0, "states_at_fermi_level_per_eV_per_atom": 0.37, "unenhanced_sommerfeld_coefficient_mJ_per_K2_per_mol_of_atoms": 0.87, "density_g_per_cm3": 6.71, "volume_Å3_per_atom": 8.91, "magnetic_order": "antiferromagnetic", "kind_of_order_is_decided_in_this_method": true, "net_moment_μB_per_formula_unit": 0.0, "dimensions_of_bonding": 3, "is_polar": false, "nearest_neighbours_Å": {"Cr–C": 2.01}, "neighbours": {"Cr1": "5 C (2 at 2.05, 2 at 2.08 and 1 at 2.27 Å) and 11 Cr at 2.59 to 2.80 Å", "Cr2": "5 C (4 at 2.01 to 2.24 and 1 at 2.68 Å) and 10 Cr at 2.46 to 2.80 Å", "Cr3": "5 C (2 at 2.01, 1 at 2.06 and 2 at 2.17 Å) and 9 Cr at 2.46 to 2.79 Å", "C1": "8 Cr (7 at 2.01 to 2.27 and 1 at 2.68 Å)", "C2": "7 Cr at 2.01 to 2.24 Å"}, "lowest_mixture_of_other_formulas": [{"formula": "Cr", "share_of_atoms": 0.6}, {"formula": "C", "share_of_atoms": 0.4}], "energy_above_that_mixture_meV_per_atom": 12}, "measured": ["Measured: band gap 0 eV (metallic, no gap).", "Measured: cohesive energy 5.67 eV per atom (orthorhombic, atomization energy from thermochemical data at 298 K).", "Measured: cohesive energy 5.59 eV per atom (from measured formation heat and elemental cohesive energies).", "Measured: density 6.6 g/cm³ (orthorhombic).", "Measured: density 6.68 g/cm³ (orthorhombic, X-ray density).", "Measured: density 6.68 g/cm³ (288 to 298 K).", "Measured: formation enthalpy -88.8 kJ/mol (orthorhombic, 298 K).", "Measured: formation enthalpy -21.008 kcal/mol (298 K).", "Measured: formation enthalpy -21.01 kcal/mol (orthorhombic).", "Measured: volume 8.98 Å³/atom (diffraction).", "Measured: volume 9.02 Å³/atom (diffraction)."], "notes_on_the_results": {"notes": ["Through its 5 C, Cr1 shares edges with 11 Cr, and corners with 11 Cr (Cr–C–Cr 131 to 153°). Through its 5 C, Cr2 shares a face with 1 Cr, edges with 7 Cr, and corners with 16 Cr (Cr–C–Cr 88 to 153°). Through its 5 C, Cr3 shares a face with 1 Cr, edges with 8 Cr, and corners with 13 Cr (Cr–C–Cr 125 to 146°).", "The formation energy is relative to antiferromagnetic bcc Cr and graphite.", "The crystal lies 16 meV per atom above another structure of this formula, a measured one (COD 9009906) in space group Pnma too but with its atoms arranged differently. That structure has a formation energy of −0.004 eV per atom and 8.9 Å³ per atom, and is listed with 20 atoms in its primitive cell. On its own mesh of k-points, that structure's gap is zero in r²SCAN."]}, "run_times": {"relaxation_and_ground_state": ["The learned potential PET-OMat, first guess at the structure, which DFT may not use (20 atoms): 11 s on 4 vCPUs (Intel Xeon).", "r²SCAN single point (20 atoms, 48 k-points, spin-polarised): 89 s on 4 vCPUs (AMD EPYC).", "r²SCAN single point, 11 runs (20 atoms, spin-polarised, light settings): from 62 s (264 k-points) to 5.0 min (224 k-points) on 16 vCPUs (AMD EPYC), summing to 27 min.", "r²SCAN relaxation (20 atoms, 224 k-points, spin-polarised, 9 steps): 41 s on 16 vCPUs (AMD EPYC).", "r²SCAN single point (20 atoms, 264 k-points, light settings): 15 s on 4 vCPUs (AMD EPYC).", "r²SCAN single point, 10 runs (20 atoms, spin-polarised): from 14 s (264 k-points, light settings) to 28 s (224 k-points, light settings) on 16 vCPUs (AMD EPYC), summing to 3.6 min.", "r²SCAN single point, 65 runs (spin-polarised): from 16 s (20 atoms, 288 k-points, light settings) to 84 s (40 atoms, 144 k-points, light settings) on 16 vCPUs (AMD EPYC), summing to 37 min.", "r²SCAN relaxation, 7 runs (20 atoms, spin-polarised): from 46 s (224 k-points, 3 steps) to 2.5 min (224 k-points, 12 steps) on 16 vCPUs (AMD EPYC), summing to 8.2 min.", "r²SCAN single point with band energies (20 atoms, 500 k-points, bands at 238 k-points, spin-polarised): 81 s on 16 vCPUs (AMD EPYC).", "Together these used 21 vCPU-hours."]}}